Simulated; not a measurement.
{"formula": "Zr3Pt4", "space_group": "R-3", "property": "vacancy", "of": {"defect": "Pt vacancy", "site": ["Pt", "3a", 0, 0, 0], "charge": 0}, "method": {"name": "r²SCAN supercell, relaxed in a fixed cell", "program": "dft", "known_error": "In 25 pure metals the vacancy's energy was 0.3 eV from the measured one on average and up to 1.1 eV off; no alloy or metallic compound was checked, and of magnetic compounds only two oxides, whose O vacancies were 0.3 and 0.9 eV too high."}, "notes": ["It is in a supercell of 56 atoms that repeats every 10.4 Å.", "In the compound the chemical potential of Pt is at most its element's, and wherever it is lower, the vacancy costs less by as much.", "An element's sites are numbered in the order in which the structure lists them.", "The values leave out spin–orbit coupling."], "values": {"formation_energy_with_its_atom_put_in_its_element_eV": 1.56, "the_same_with_no_atom_moved_eV": 1.8, "element_as": "fcc Pt (space group Fm-3m)", "change_of_net_moment_muB": 0.0}, "structure": {"cell": {"a": 12.606, "c": 5.548}, "sites": [["Zr", "18f", 0.0432, 0.2158, 0.2274], ["Pt", "3a", 0, 0, 0], ["Pt", "3b", 0, 0, 0.5], ["Pt", "18f", 0.0539, 0.2703, 0.711]], "relaxed_in": "r²SCAN", "starting_structure": "a calculated one from the Materials Cloud three-dimensional crystals database, as copied in the data set Massive Atomic Diversity"}, "ground_state": {"method": "r²SCAN", "program": "dft", "energy_above_hull_meV_per_atom": 34, "magnetic_order": "none"}, "notes_on_the_results": {"notes": ["Of the sites that DFT relaxed, the cheapest is Pt1.", "Relaxing moves the nearest atoms: 2 Pt by 0.03 Å inwards; 6 Zr by 0.03 Å inwards.", "A learned potential (PET-OMat) gave DFT its first guesses, and found no other low minimum by pushing the atoms around this vacancy. Also relaxed: Pt2 from a pushed guess, 0.46 eV higher (its largest move is Pt's 0.91 Å); Pt2 from its first guess, 0.53 eV higher (its largest move is Pt's 0.47 Å); Pt3, 0.75 eV higher (its largest move is Zr's 0.31 Å). That comparison is only on the relaxation's coarser k-points."]}, "run_times": {"this_property": ["The learned potential PET-OMat, relaxations of a supercell with a vacancy (55 atoms, 3 defect positions): 28 s on 16 vCPUs (Intel Xeon).", "r²SCAN relaxation in a fixed cell, 7 runs (3×3×3 k-mesh): from 26 s (56 atoms, 5 steps) to 3.0 min (55 atoms, 8 steps) on 16 vCPUs (AMD EPYC), summing to 8.6 min.", "r²SCAN single point, 17 runs: from 18 s (55 atoms, 3×3×3 k-mesh) to 2.9 min (55 atoms, 3×3×3 k-mesh, spin-polarised) on 16 vCPUs (AMD EPYC), summing to 21 min.", "r²SCAN single point (14 atoms, 108 k-points): 13 s on 4 vCPUs (AMD EPYC).", "Together these used 8.0 vCPU-hours.", "Its runs, timed or not, include those on the perfect crystal, but not any shared ones behind its element's energy."]}}